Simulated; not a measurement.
{"formula": "C12H16Br2MnN8", "space_group": "C2/c", "property": "refractive index and optical absorption", "method": {"name": "r²SCAN+rVV10 by independent particles, moved to HSE06's gap, without excitons, local fields, phonons or spin–orbit coupling", "program": "dft", "known_error": "We have no test on magnets, and in our tests on 54 other crystals with direct gaps over 1.2 eV, it missed the refractive index measured below the gap by 3% on average."}, "notes": ["In a magnet one shift for all transitions is crude, and those within an ion's own shell, which colour many such crystals, are missing.", "The onsets share the error of HSE06's gap. We have no test on such salts of divalent manganese, and in our tests on ten ionic halides without moments, to which it gave 4 to 6 eV, HSE06 was 1.1 to 2.6 eV narrower than the measured band gap.", "Coordinates of k are in the reciprocal axes of the conventional cell.", "The remaining notes are on the crystal's structure and ground state.", "Without a U, the gap in r²SCAN+rVV10 of a compound with moments on an open d shell can be several times too narrow.", "r²SCAN+rVV10 can choose the wrong magnetic order, or give one to a crystal that really has none."], "caution": "Some of these results are doubtful; see the notes after them.", "structure": {"cell": {"a": 14.191, "b": 9.292, "c": 14.403, "beta": 119.65}, "sites": [["Mn", "4a", 0, 0, 0], ["C", "8f", 0.0463, 0.323, 0.4392], ["C", "8f", 0.0981, 0.3911, 0.3901], ["C", "8f", 0.1463, 0.2808, 0.364], ["C", "8f", 0.178, 0.445, 0.7082], ["C", "8f", 0.2289, 0.46, 0.1733], ["C", "8f", 0.2462, 0.081, 0.1845], ["N", "8f", 0.0613, 0.1807, 0.4433], ["N", "8f", 0.1222, 0.1581, 0.397], ["N", "8f", 0.1549, 0.0074, 0.1552], ["N", "8f", 0.1718, 0.0654, 0.7428], ["H", "8f", -0.0017, 0.3676, 0.4713], ["H", "8f", 0.0989, 0.5045, 0.3746], ["H", "8f", 0.0976, 0.4005, 0.6632], ["H", "8f", 0.1108, 0.1272, 0.7392], ["H", "8f", 0.1425, 0.0551, 0.3914], ["H", "8f", 0.1948, 0.2801, 0.3254], ["H", "8f", 0.2029, 0.4087, 0.097], ["H", "8f", 0.2471, 0.3527, 0.8735], ["Br", "8f", 0.081, 0.1902, 0.9128]], "relaxed_in": "r²SCAN+rVV10", "starting_structure": "a measured one from the Crystallography Open Database"}, "values": {"refractive_index_at_long_wavelengths": 1.7, "electronic_permittivity": 2.88, "refractive_index_at_589_nm": 1.72, "refractive_index_at_589_nm_by_polarisation": {"at 59° from a": 1.67, "along b": 1.73, "at 29° from c": 1.76}, "birefringence_at_long_wavelengths": 0.086, "birefringence_at_589_nm": 0.091, "abbe_number": 43, "onset_of_direct_absorption_at_1_per_μm_eV": 6.05, "onset_above_band_gap_eV": 1.55, "onset_of_direct_absorption_at_10_per_μm_eV": 6.42, "direct_absorption_at_589_nm_per_μm": 0, "efficiency_of_an_ideal_solar_cell_0.5_μm_thick_by_direct_absorption_percent": 0.0}, "ground_state": {"method": "r²SCAN+rVV10", "program": "dft", "energy_above_hull_meV_per_atom": 218, "magnetic_order": "ferromagnetic", "kind_of_order_is_decided_in_this_method": false}, "notes_on_the_results": {"notes": ["Every transition is moved up by 1.72 eV, which makes the least direct gap 5.03 eV, as in HSE06. The band gap in HSE06 is 4.50 eV, and without a phonon or the flip of a spin nothing is absorbed between the two.", "The transition across r²SCAN+rVV10's least direct gap, at a point near k = (0.33, 0, −0.42), is weak: its Kane energy 2|p|²/m is 0.01 eV, as a mean over polarisations. That is summed over the 2 transitions within about 0.03 eV of the lowest. The first transition at that point whose mean Kane energy is 1 eV or more lies 1.74 eV higher.", "Direct absorption that is under 1 per μm, but can still matter in a thick piece, begins at the least direct gap of 5.03 eV.", "Some polarisation reaches 1 per μm at 5.30 eV, but from 5.40 to 6.03 eV none does, and only at 6.17 eV do they all. The first polarisation lies at 44° from a and the last at 53° from c, 22° apart. In between, the strongest absorption falls back to 0.13 per μm, at 5.91 eV.", "Up to 12 eV, the mean ε₂, smoothed by 0.1 eV, has peaks of 3.9 at 7.4 eV, 3.5 at 8.9 eV and 2.8 at 10.9 eV.", "A weaker band lies below the main absorption, and the onset at 1 per μm may be either's.", "The remaining notes are on the crystal's structure and ground state.", "Its volume ends 6% smaller than in the measured structure from which it began. The calculation leaves out thermal and zero-point expansion.", "The magnetic order is undecided, since the lowest states are too close to rank with confidence. The spins lie 7.2 Å or more apart and hardly couple, so they would be paramagnetic at all but the lowest temperatures.", "The gap depends on the order: in r²SCAN+rVV10 and on the same k-points, another state, with opposed spins and no net moment, has a gap that is 0.08 eV wider."]}, "run_times": {"this_property": ["HSE06 single point with band energies (78 atoms, 15 k-points, bands at 6 k-points, spin-polarised): 2.0 min on 32 vCPUs (Intel Xeon).", "r²SCAN+rVV10 single point with independent-particle optics (78 atoms, 63 k-points, 343 bands, k·p interpolation between the k-points, spin-polarised): 3.6 min on 16 vCPUs (Intel Xeon).", "r²SCAN+rVV10 single point with independent-particle optics (78 atoms, 63 k-points, 1 k-point for the optics, 121 empty bands, spin-polarised): 3.7 min on 16 vCPUs (Intel Xeon).", "Together these used 3.0 vCPU-hours."]}}